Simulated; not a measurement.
{"film": "Ti5Si3", "face": "Ti₅Si₃(0001)", "precursor": "Ti(CH3CH(CH3)O)4", "co_reactants": ["SiH3CH3"], "about": "A calculated cycle of thermal atomic layer deposition (ALD), in growth on one face of the film itself, so it says nothing of nucleation on another material. Its values are calculated, and use a measurement only where they say so. The precursor and the process may never have been tried, and volatility wasn't calculated. * marks an adsorbed species, (g) a gas and (s) a solid. Formulas show which atoms are joined, and no multiple bonds.", "caveat": "In rev-vdW-DF2's tests of this slab with Cl, CO and an adatom, a finer k-mesh than the energies' moved an energy of adsorption by up to 0.005 eV (0.2%), and more held layers by 0.08 eV (3.8%), where the percentages are of those energies' mean size. The moments lie in the slab's held underside, and the calculated crystal has none. They vary by a few μB a cell with the method and the k-mesh, at little cost in energy. r²SCAN+rVV10 would make the clean slab a stronger magnet, and 10 meV an atom lower than without spin, but that state isn't used.", "series": ["Thermal ALD on Ti₅Si₃(0001) with SiH3CH3, in which the metal's precursor changes", "Thermal ALD on Ti₅Si₃(0001) from Ti(CH3CH(CH3)O)4, in which the co-reactant changes", "Thermal ALD from Ti(CH3CH(CH3)O)4 and SiH3CH3, in which the film or its face changes"], "conditions": "Ti(CH3CH(CH3)O)4 at 10 Pa for 2 s, then SiH3CH3 at 100 Pa for 10 s, each followed by 5 s in vacuum.", "method": {"slab": "The slab was cut from the crystal at rev-vdW-DF2's lattice (a = 7.444, c = 5.105 Å), and is 7.7 Å thick, with its lowest 53% of atoms held and Si and Ti outermost. In rev-vdW-DF2 it had the lowest surface energy of 13 endings of 3 low-index faces that aren't polar, each in its smallest cell, at chemical potentials midway between those of the film's equilibria with its two neighbouring solids. It's a magnet in rev-vdW-DF2, with up to 0.3 μB on an atom, and the learned potentials that proposed its structures take no spin.", "dft": "Plane-wave PAW DFT in our DFT code. Each adsorbed fragment and each step was calculated alone on a slab about 11 to 14 Å wide. Learned potentials proposed poses and paths, and rev-vdW-DF2 gave the structures and the adsorbates' harmonic vibrations. r²SCAN+rVV10, optB88-vdW and RPBE are single points on those. optB88-vdW is close kin to rev-vdW-DF2, so their agreement shows little. RPBE has no dispersion, and can leave a molecule unbound on those structures, which acts as a false barrier to its landing, so its kinetics means little for bulky precursors. r²SCAN+rVV10 would make this slab a magnet, so for states with a moment it ran without spin, and rev-vdW-DF2's change with spin was added. ", "network": "The steps were listed by rule: the loss of each ligand, the scissions of small fragments, chosen transfers of H and of ligands, and the ways to volatile products. A step outside that list may be faster. A metal complex or silane that any of our cycles doses is taken only in the pose in which it lands, even where a step makes it on the face. Some have a form that is lower by 0.2 to about 2 eV, so such a step can be far too slow. A larger ligand breaks down only by the one or two routes that a rough search with the learned potential PET-MAD found easiest, and takes H in one order. That choice matters: for one Ru precursor, adding other cycles' carbon fragments cut the growth 7 to 600 times, and the precursor's own deposition thousands of times.", "rates": "Harmonic transition-state theory, on the adsorbates' own modes less a saddle's lowest, with those under 50 cm⁻¹ raised to that, and ideal gases with their full entropy. There's no tunnelling, and equivalent paths count once. Diffusion and a molecule's landing in its adsorbed state are assumed to have no barrier. An atom joins or leaves a solid, with no barrier, as a bare adatom. On a flat face a lone one usually lies well above the solid, so the last ligand may leave more easily at a real step or island. A metal atom can also do so with one of the face's O, as at a kink, and in a further run with one halogen. Either can give etching, which may or may not be real. Where DFT's layers of a compound film's own elements, or of Al or Zn, gather into islands, atoms also pass straight between those and the solids, which can speed etching as well as growth, though a step's values are a lone adatom's. Other atoms first have to leave theirs.", "simulation": "Our own mean-field rate equations, with 15 sites a nm² and nothing fitted to measurements, ran from the clean face for up to 100 cycles. Residues can go on building up for thousands, so even a growth that isn't marked as still changing may later fall, or stop. By-products never return, one with a metal, Si or B but no C or H leaves no faster than its vapour pressure in that functional allows (where it isn't also a reactant, and the calculated solids and 100 Pa of O2 can make it up; RPBE's is often many powers of ten above the others', and can give false etching), and the face keeps its structure. In a cycle, residues stay on top and block the face, and a solid that their chemical potentials favour is only noted. The precursor was also run by itself, on the steps that all its cycles on this face share, and once more with its metal's carbides, nitrides, oxides and phosphides free to grow and one atomic layer of the film within reach. Any carbon of its own can also become graphite, with no barrier, in a third such run, and in no other. In those three its own O, and its N except on a nitride, are crowded as its other fragments are. No other solid has a surface of its own, so the model can miss the growth of an oxide that ends a real window. The cycles ended sooner only where they repeated exactly, or were very slow to integrate. Any others are marked as still changing if their deposit varied by over 5% plus 0.005 atoms a nm² in the last 30, unless they swing. A swing's mean can depend on the time steps. The metal and each calculated compound of the film's two elements can grow, with no barrier to nucleation or to mixing, though a bare metal atom reaches a compound only through its pure solid, and one atomic layer of the earlier film can react in each cycle, or in the whole of a reactant's run by itself. Many windows rest on that depth. Si or B that nothing takes up stays adsorbed, so its dose limits itself by assumption. Bare foreign adatoms that are under 1e-20 a site name no solid, unless the face also holds islands of them, or bare carbon chains.", "crowding": "A fragment's binding weakens as in DFT's layers of it, or of one with the same two or more atoms other than H, and steeply beyond the densest, which a small cell can make too sharp for a large ligand. Any other, and NH3, is raised by the layer's spreading pressure times its van der Waals footprint, and if it's volatile by at most its binding. Any attraction in DFT's layers is left out, unless single atoms gather into islands. A gas with a calculated vapour pressure counts as volatile above 1e-4 Pa, a sharp switch that can itself start or stop the growth. Only this cycle's own layers lend their curves, so another cycle on this face may crowd the same fragment differently. A molecule that may lie on top of the layer takes almost no room, so one that evaporates slowly can pile up past a layer. A metal complex's saddle is raised as its reactants are, and any other by the mean of its two sides. There are no hydrogen bonds between unlike species, so NH3 and H2O are hindered too much. In 5678 of our rev-vdW-DF2 calculations of a fragment or a saddle in a layer of another, made after this rule was chosen, the mean rise was 0.52 eV, and 0.80 eV by this rule, whose mean error was 0.50 eV (77% of the rises' mean size). 40% of those layers were of O, CO, Cl or F, and 75% on pure metals. A full layer can jam, since a step's products need their whole size in it, which can give a false lack of growth. Growth can be very sensitive to those sizes: making one residue 7% smaller cut one cycle's a hundredfold, and giving fragments that differ only in H their own sizes, in place of one, moved some onsets by over 200 K, in several functionals alike. The model also assumes that H crowds only H, that bare metal atoms crowd only each other, that a co-reactant's own O, N, halogen, Si, B, Al or Zn species crowd only each other (but for O beside a halide or oxide precursor), and that all the rest crowd each other. In DFT's layers those groups do crowd each other. The assumption stands in for a real layer's defects and for reactions on top of it, so the groups' amounts can add up to more than a real face holds. One further run has a single group. Where a layer was calculated in two cells, and its lone fragment binds more strongly in the wider one than in the narrower, that gain is left out, as is any smaller repulsion."}, "checks_against_measurements": ["This model missed our pass mark against published processes (70% of each outcome right, and temperatures within 50 K, better than guessing their median and 75% in order). So did an earlier version, whose cases guided its changes. It ran at its own doses, on flat faces, and is fitted to no case, but wasn't built blind to any. Growth counted, self-limited or not, at any temperature that the paper tried, unless one foreign solid stayed favoured. The figures are rev-vdW-DF2's. Its new cases are too few for a pass. Of 6 processes that grew the metal, it grew it in 3, but all of those are just old cases with one more dose. In 6 that grew an oxide or a nitride, it grew no metal, but nothing else either. For 7 precursors, its temperatures of decomposition were a mean 219 K from the published ones (42% of the absolute temperature; +162 K with its sign), or 120 K (23%; +40 K) if their carbon can become graphite, against 85 K for guessing their median. Many of the published ones are only upper bounds, and one is disputed. On the old cases, which are no test of the changes, it grew the metal in 19 of the 24 that did (RPBE in 4, and rev-vdW-DF2 in 2 if every adsorbate crowds every other), and wrongly in 3 of the 11 that didn't. It was off by 78 K (16%; +58 K) in 18 lowest reported temperatures of growth, against 47 K for guessing, and by 267 K (50%; +255 K) in 8 of decomposition, or 126 K (24%; +37 K) with graphite, against 86 K. Temperatures outside 50 to 650 °C count as those ends, and without graphite 9 of the 15 precursors didn't decompose below 650 °C. Most of the processes that grew the metal burn the ligands of Ru, Rh or Ir, and none confirms the model's growth from a chloride, or of a silicide or an aluminide.", "The model also missed our pass mark on published processes for Co, Cu, Ni, Pt, W and four nitrides, with no silicide or aluminide among them. They were listed beforehand, but the model was then changed after runs on closely related cycles, and a few weren't calculated. In rev-vdW-DF2 it grew the metal in 13 of 15 that did (7 if every adsorbate crowds every other, and 4 in RPBE), though two of those were only a Cu precursor's own decomposition. The count stayed at 13 until more of nitrogen's steps were added, which made it 14, but that came after these results had been seen, so the gain is no test. It grew the metal in just 2 of 12 more that had been set aside as poorer tests. It grew a conducting nitride in 2 of 10 that did, and only from 450 °C. Of 28 that gave an oxide, another nitride or nothing, it wrongly grew the conductor in 11 (4 with that crowding), and nothing in 14. With O₂ or O₃ as the only co-reactant, all 12 processes of Co, Cu, Ni and W really gave oxides, but it gave the metal in 7. It was off by a mean 122 K (23% of the absolute temperature; +89 K with its sign) in 11 lowest reported temperatures of growth, most of all on the nitrides, against 79 K for guessing their median. In 11 temperatures of decomposition, many only bounds and none on Cu or Ni, it was off by 264 K (51%; +264 K), or 135 K (26%; +84 K) with graphite, against 66 K. Those figures count as 650 °C the 2 that didn't grow below that, and the 7 that didn't decompose (1 with graphite).", "Against the tabulated enthalpies of 26 whole reactions of 12 precursors (halides, carbonyls and RuO₄), for each molecule of precursor, the mean absolute error was 1.57 eV (47% of the mean size) in rev-vdW-DF2, 1.59 (47%) in r²SCAN+rVV10, 1.94 (57%) in optB88-vdW and 1.76 (52%) in RPBE. Every one was too far uphill in every method, so the methods' spread doesn't show this error. VASP repeated three of them in all but RPBE, and was a further 0.05 to 0.36 eV uphill (2% to 13% of the error). In rev-vdW-DF2, 93 differences between them of over 0.3 eV (5.1 on average) were 15% off, and 95% had the right sign. So rev-vdW-DF2 missed our pass mark (0.5 eV and 15%). For 3 that burn two precursors' ligands, the mean absolute error was 5.53 eV (8.9% of the mean size) in rev-vdW-DF2, 4.46 (7.1%) in r²SCAN+rVV10, 5.67 (9.1%) in optB88-vdW and 4.88 (7.8%) in RPBE. So rev-vdW-DF2 missed our pass mark (the same).", "Against 15 barriers of small molecules on Ru, Rh, Ir and NiAl, derived from measurements (three are those of functionals that match molecular beams, one of them RPBE), the mean absolute error was 0.41 eV (46% of the mean size) in rev-vdW-DF2, 0.50 (55%) in r²SCAN+rVV10, 0.35 (39%) in optB88-vdW and 0.16 (18%) in RPBE. On average rev-vdW-DF2 put the 7 from the gas 0.56 eV (77%) too low, the 5 splittings on the surface 0.29 eV (31%) too low and the 3 recombinations 0.28 eV (22%) too high. In rev-vdW-DF2, 29 differences between them of over 0.2 eV (0.87 on average) were 58% off, and 86% had the right sign. So rev-vdW-DF2 missed our pass mark (0.2 eV and 25%, with differences under 50% off and 85% right in sign). RPBE met it. Trends between faces are barely tested. No measured case had a halogen, a precursor or a large ligand, or was on Mo or a silicide.", "Against 9 binding energies of H, O and small molecules on Ru, Rh and Ir, derived from measurements, the mean absolute error was 0.33 eV (29% of the mean size) in rev-vdW-DF2, 0.49 (43%) in r²SCAN+rVV10, 0.33 (29%) in optB88-vdW and 0.29 (25%) in RPBE. In rev-vdW-DF2, all of them were too strong. RPBE's error is mostly that of NH₃ and two alkanes, which it binds too weakly or not at all. In rev-vdW-DF2, 7 differences between them of over 0.2 eV (0.61 on average) were 25% off, and 100% had the right sign. So rev-vdW-DF2 missed our pass mark (0.2 eV and 25%, with differences under 50% off and 85% right in sign). Trends between faces are barely tested. No measured case had a halogen, a precursor or a large ligand, or was on Mo or a compound."], "this_network": {"fragments": 68, "steps": {"with a saddle": 101, "with no saddle on their lowest proposed path": 5}, "layers": 15}, "how_steps_are_given": "Each functional's list is the reaction energy and the barrier (electronic, in eV), and log10 of the rate constant per second at 200, 300 and 400 °C. All are for the bare face, and count from reactants that lie apart, so crowding changes them. A rate is the constant times each reactant's coverage, and a landing's is for one site at its dose's pressure. The bonds and the prefactor are rev-vdW-DF2's, and the prefactor goes with the electronic barrier at 300 °C. The lists of fastest steps rank only scissions, chosen transfers and desorption, and not additions or most other reverse steps, which may be faster.", "cycle": {"simulation": "rev-vdW-DF2's at 400 °C", "outcome": "no growth of Ti5Si3, with solid SiC favoured", "route": "A closed route for one unit of film, which doesn't run at any useful rate. It's pieced together from the commonest steps in any of that simulation's cycles, with a preference for taking up a co-reactant and for ordinary by-products.", "net": {"reaction": "5 Ti(CH3CH(CH3)O)4(g) + 3 SiH3CH3(g) → Ti5Si3(s) + 20 CH3C(CH3)O(g) + 3/2 C2H4(g) + 16 H2(g)", "electronic energy, and free energy at 200, 300 and 400 °C with each gas at 1 bar, in eV": {"rev-vdW-DF2": [32.12, 7.15, 2.78, -1.61], "r²SCAN+rVV10": [35.21, 10.24, 5.86, 1.48], "optB88-vdW": [33.69, 8.72, 4.35, -0.04], "RPBE": [26.41, 1.45, -2.93, -7.32]}, "agreement": "The functionals disagree on the sign at 300 °C, where they differ by up to 8.79 eV, or 221% of its mean size.", "by_other_methods": {"about": "Enthalpy at 298 K, partly from measurement. The gases and the solid's free atoms are in each method, in Gaussians, with rev-vdW-DF2's vibrations. The atoms condense by their elements' measured enthalpies of sublimation (CRC Handbook, 2000), and a compound forms from its elements in rev-vdW-DF2. It has no spin–orbit coupling, whose lowering of a heavy atom would put deposition further downhill. No rate or simulation uses it. Against the tabulated enthalpies of 12 reductions of gaseous halides and oxides by H₂, the mean absolute error was 0.46 eV (20% of the mean size) in ωB97M-V, 0.55 (23%) in ωB97M(2) and 0.35 (15%) in CCSD(T). So ωB97M-V missed our pass mark (0.5 eV and 15%). On the 26 reactions by which the slabs' methods were checked, the mean absolute error was 0.72 eV (21% of the mean size) in ωB97M-V, 0.85 (25%) in ωB97M(2) and 0.32 (9.4%) in CCSD(T). On the 3 that burn ligands, the mean absolute error was 1.68 eV (2.7% of the mean size) in ωB97M-V, 1.68 (2.7%) in ωB97M(2) and 0.32 (2.1%) in CCSD(T) (on the 1 that gave a value). No scored case had Rh or Ir.", "enthalpy_at_25_°C_eV": {"ωB97M-V": 26.09, "ωB97M(2)": 28.14}}}, "doses": [{"dose": "Ti(CH3CH(CH3)O)4", "sum": "5 Ti(CH3CH(CH3)O)4(g) + 3 Si* → Ti5Si3(s) + 20 CH3C(CH3)O(g) + 20 H*", "steps": [{"step": "Ti(CH3CH(CH3)O)4(g) → Ti(CH3CH(CH3)O)4*", "times": "5", "rev-vdW-DF2": [-3.74, 0.0, 3.7, 3.6, 3.6], "r²SCAN+rVV10": [-4.08, 0.0, 3.7, 3.6, 3.6], "optB88-vdW": [-3.95, 0.0, 3.7, 3.6, 3.6], "RPBE": [-0.95, 0.0, 3.3, 1.8, 0.7]}, {"step": "Ti(CH3CH(CH3)O)4* → Ti(CH3CH(CH3)O)3(CH3C(CH3)O)* + H*", "times": "5", "rev-vdW-DF2": [-0.53, 0.57, 8.6, 9.4, 9.9], "r²SCAN+rVV10": [-0.54, 0.69, 7.4, 8.3, 9.0], "optB88-vdW": [-0.51, 0.63, 8.0, 8.9, 9.5], "RPBE": [0.04, 1.09, 3.1, 4.8, 6.0], "bonds_at_the_saddle": "C–H 1.55 Å", "log10_prefactor": 14.4}, {"step": "Ti(CH3CH(CH3)O)3(CH3C(CH3)O)* → Ti(CH3CH(CH3)O)3* + CH3C(CH3)O*", "times": "5", "rev-vdW-DF2": [-1.63, 0.25, 11.4, 11.8, 12.1], "r²SCAN+rVV10": [-1.64, 0.32, 10.7, 11.2, 11.6], "optB88-vdW": [-1.49, 0.3, 10.9, 11.4, 11.8], "RPBE": [-1.7, 0.09, 13.0, 13.1, 13.1], "bonds_at_the_saddle": "Ti–O 2.27 Å", "log10_prefactor": 14.1}, {"step": "Ti(CH3CH(CH3)O)3* → Ti(CH3CH(CH3)O)2* + CH3CH(CH3)O*", "times": "5", "rev-vdW-DF2": [-0.69, 0.58, 7.4, 8.4, 9.1], "r²SCAN+rVV10": [-0.7, 0.66, 6.6, 7.7, 8.5], "optB88-vdW": [-0.58, 0.62, 6.9, 8.0, 8.8], "RPBE": [-0.55, 0.53, 7.9, 8.9, 9.5], "bonds_at_the_saddle": "Ti–O 3.73 Å", "log10_prefactor": 13.5}, {"step": "Ti(CH3CH(CH3)O)2* → Ti(CH3CH(CH3)O)(CH3C(CH3)O)* + H*", "times": "5", "rev-vdW-DF2": [-1.14, 0.33, 10.8, 11.1, 11.4], "r²SCAN+rVV10": [-1.26, 0.35, 10.5, 10.9, 11.2], "optB88-vdW": [-1.04, 0.39, 10.1, 10.5, 10.9], "RPBE": [-0.55, 0.63, 7.5, 8.4, 9.1], "bonds_at_the_saddle": "C–H 1.50 Å", "log10_prefactor": 14.0}, {"step": "Ti(CH3CH(CH3)O)(CH3C(CH3)O)* → Ti(CH3CH(CH3)O)* + CH3C(CH3)O*", "times": "5", "rev-vdW-DF2": [0.14, 0.5, 7.3, 8.2, 8.8], "r²SCAN+rVV10": [0.21, 0.54, 6.8, 7.8, 8.5], "optB88-vdW": [0.12, 0.52, 7.0, 8.0, 8.6], "RPBE": [-0.05, 0.52, 7.0, 8.0, 8.7], "bonds_at_the_saddle": "Ti–O 2.85 Å", "log10_prefactor": 12.6}, {"step": "Ti(CH3CH(CH3)O)* → Ti(CH3C(CH3)O)* + H*", "times": "10", "rev-vdW-DF2": [-1.04, 0.34, 10.6, 11.0, 11.3], "r²SCAN+rVV10": [-1.07, 0.41, 9.9, 10.4, 10.7], "optB88-vdW": [-0.94, 0.4, 10.0, 10.5, 10.8], "RPBE": [-0.48, 0.6, 7.8, 8.7, 9.3], "bonds_at_the_saddle": "C–H 1.50 Å", "log10_prefactor": 14.0}, {"step": "Ti(CH3C(CH3)O)* → Ti* + CH3C(CH3)O*", "times": "10", "rev-vdW-DF2": [0.06, 0.53, 6.7, 7.7, 8.4], "r²SCAN+rVV10": [0.1, 0.59, 6.0, 7.1, 7.9], "optB88-vdW": [0.02, 0.56, 6.3, 7.4, 8.1], "RPBE": [-0.08, 0.63, 5.6, 6.8, 7.6], "bonds_at_the_saddle": "Ti–O 3.75 Å", "log10_prefactor": 12.3}, {"step": "Ti* + CH3CH(CH3)O* → Ti(CH3CH(CH3)O)*", "times": "5", "rev-vdW-DF2": [0.49, 1.18, 0.1, 2.2, 3.7], "r²SCAN+rVV10": [0.48, 1.2, -0.2, 2.0, 3.5], "optB88-vdW": [0.47, 1.16, 0.2, 2.4, 3.9], "RPBE": [0.13, 0.94, 2.6, 4.3, 5.5], "bonds_at_the_saddle": "Ti–O 3.36 Å", "log10_prefactor": 12.6}, {"step": "CH3C(CH3)O* → CH3C(CH3)O(g)", "times": "20", "rev-vdW-DF2": [2.72, 2.72, -10.3, -5.3, -1.9], "r²SCAN+rVV10": [2.88, 2.88, -12.0, -6.7, -3.1], "optB88-vdW": [2.76, 2.76, -10.6, -5.6, -2.1], "RPBE": [1.5, 1.5, 2.8, 5.4, 7.3], "log10_prefactor": 18.6}, {"step": "Ti* → Ti(s)", "times": "5", "reaction_energy_eV": {"rev-vdW-DF2": 0.0, "r²SCAN+rVV10": -0.03, "optB88-vdW": -0.03, "RPBE": 0.03}}, {"step": "5/4 Ti(s) + Si* → 1/4 Ti5Si4(s)", "times": "4", "reaction_energy_eV": {"rev-vdW-DF2": -1.54, "r²SCAN+rVV10": -1.71, "optB88-vdW": -1.47, "RPBE": -1.63}}, {"step": "Ti5Si4(s) → Ti5Si3(s) + Si*", "reaction_energy_eV": {"rev-vdW-DF2": 0.73, "r²SCAN+rVV10": 0.78, "optB88-vdW": 0.71, "RPBE": 0.79}}]}, {"dose": "SiH3CH3", "sum": "3 SiH3CH3(g) + 20 H* → 3/2 C2H4(g) + 16 H2(g) + 3 Si*", "steps": [{"step": "SiH3CH3(g) → SiH3CH3*", "times": "3", "rev-vdW-DF2": [-2.5, 0.0, 5.1, 5.0, 5.0], "r²SCAN+rVV10": [-2.66, 0.0, 5.1, 5.0, 5.0], "optB88-vdW": [-2.37, 0.0, 5.1, 5.0, 5.0], "RPBE": [-1.66, 0.0, 5.1, 5.0, 5.0]}, {"step": "SiH3CH3* → SiH2CH3* + H*", "times": "3", "rev-vdW-DF2": [-1.05, 0.43, 9.0, 9.7, 10.3], "r²SCAN+rVV10": [-1.11, 0.49, 8.3, 9.2, 9.8], "optB88-vdW": [-1.03, 0.43, 8.9, 9.7, 10.2], "RPBE": [-0.86, 0.49, 8.2, 9.1, 9.7], "bonds_at_the_saddle": "Si–H 2.81 Å", "log10_prefactor": 13.5}, {"step": "SiH2CH3* → SiHCH3* + H*", "times": "3", "rev-vdW-DF2": [-0.54, 0.66, 6.1, 7.3, 8.1], "r²SCAN+rVV10": [-0.56, 0.78, 4.9, 6.3, 7.2], "optB88-vdW": [-0.52, 0.69, 5.9, 7.1, 8.0], "RPBE": [-0.44, 0.83, 4.3, 5.8, 6.9], "bonds_at_the_saddle": "Si–H 1.97 Å", "log10_prefactor": 13.1}, {"step": "SiHCH3* → SiCH3* + H*", "times": "3", "rev-vdW-DF2": [-0.84, 0.35, 10.8, 11.4, 11.8], "r²SCAN+rVV10": [-0.88, 0.35, 10.8, 11.4, 11.9], "optB88-vdW": [-0.8, 0.38, 10.4, 11.1, 11.6], "RPBE": [-0.77, 0.2, 12.4, 12.7, 13.0], "bonds_at_the_saddle": "Si–H 2.14 Å", "log10_prefactor": 14.5}, {"step": "SiCH3* → CH3* + Si*", "times": "3", "rev-vdW-DF2": [-0.57, 1.09, 2.1, 4.1, 5.5], "r²SCAN+rVV10": [-0.6, 1.15, 1.5, 3.6, 5.1], "optB88-vdW": [-0.54, 1.03, 2.8, 4.7, 6.0], "RPBE": [-0.33, 1.07, 2.4, 4.3, 5.7], "bonds_at_the_saddle": "C–Si 2.85 Å", "log10_prefactor": 13.7}, {"step": "CH3* → CH2* + H*", "times": "3", "rev-vdW-DF2": [-0.64, 1.09, 3.4, 5.2, 6.5], "r²SCAN+rVV10": [-0.66, 1.12, 3.1, 4.9, 6.2], "optB88-vdW": [-0.59, 1.14, 2.8, 4.7, 6.1], "RPBE": [-0.45, 1.13, 2.9, 4.8, 6.1], "bonds_at_the_saddle": "C–H 1.54 Å", "log10_prefactor": 14.8}, {"step": "2 CH2* → C2H4*", "times": "3/2", "rev-vdW-DF2": [0.51, 1.75, -7.0, -3.7, -1.3], "r²SCAN+rVV10": [0.52, 1.85, -8.0, -4.5, -2.1], "optB88-vdW": [0.42, 1.67, -6.2, -3.0, -0.8], "RPBE": [0.17, 1.54, -4.8, -1.8, 0.2], "bonds_at_the_saddle": "C–C 2.28 Å", "log10_prefactor": 11.7}, {"step": "C2H4* → C2H4(g)", "times": "3/2", "rev-vdW-DF2": [1.95, 1.95, -3.6, 0.0, 2.5], "r²SCAN+rVV10": [2.11, 2.11, -5.4, -1.5, 1.2], "optB88-vdW": [1.86, 1.86, -2.7, 0.7, 3.1], "RPBE": [1.07, 1.07, 5.8, 7.7, 9.1], "log10_prefactor": 17.1}, {"step": "2 H* → H2*", "times": "16", "rev-vdW-DF2": [2.3, 2.41, -12.1, -7.6, -4.4], "r²SCAN+rVV10": [2.49, 2.59, -14.1, -9.2, -5.8], "optB88-vdW": [2.28, 2.4, -12.1, -7.5, -4.4], "RPBE": [2.16, 2.29, -10.9, -6.5, -3.5], "bonds_at_the_saddle": "H–H 0.84 Å", "log10_prefactor": 13.6}, {"step": "H2* → H2(g)", "times": "16", "rev-vdW-DF2": [0.38, 0.38, 10.9, 11.4, 11.8], "r²SCAN+rVV10": [0.42, 0.42, 10.5, 11.1, 11.5], "optB88-vdW": [0.36, 0.36, 11.2, 11.7, 12.0], "RPBE": [0.17, 0.17, 13.0, 13.1, 13.1], "log10_prefactor": 14.8}]}]}, "competing_reactions": {"fastest_steps_of_each_reactant_and_ligand": {"Ti(CH3CH(CH3)O)4*": [{"step": "Ti(CH3CH(CH3)O)4* → Ti(CH3CH(CH3)O)3* + CH3CH(CH3)O*", "rev-vdW-DF2": [-1.67, 0.38, 9.2, 9.9, 10.3], "r²SCAN+rVV10": [-1.68, 0.45, 8.5, 9.3, 9.8], "optB88-vdW": [-1.54, 0.37, 9.3, 9.9, 10.4], "RPBE": [-1.23, 0.66, 6.2, 7.4, 8.2], "bonds_at_the_saddle": "Ti–O 2.50 Å", "log10_prefactor": 13.2}, {"step": "Ti(CH3CH(CH3)O)4* → Ti(CH3CH(CH3)O)3(CH3C(CH3)O)* + H*", "values": "as above"}, {"step": "Ti(CH3CH(CH3)O)4* → Ti(CH3CH(CH2)O)(CH3CH(CH3)O)3* + H*", "rev-vdW-DF2": [-1.28, 0.82, 5.7, 6.9, 7.7], "r²SCAN+rVV10": [-1.31, 0.89, 4.8, 6.2, 7.1], "optB88-vdW": [-1.2, 0.88, 4.9, 6.2, 7.2], "RPBE": [-0.53, 1.31, 0.4, 2.5, 4.0], "bonds_at_the_saddle": "C–H 1.41 Å", "log10_prefactor": 14.0}, {"step": "Ti(CH3CH(CH3)O)4* → Ti(CH3CH(CH3)O)4(g)", "rev-vdW-DF2": [3.74, 3.74, -16.3, -9.5, -4.8], "r²SCAN+rVV10": [4.08, 4.08, -20.0, -12.6, -7.4], "optB88-vdW": [3.95, 3.95, -18.6, -11.4, -6.4], "RPBE": [0.95, 0.95, 13.0, 13.1, 13.1], "log10_prefactor": 23.3}], "SiH3CH3*": [{"step": "SiH3CH3* → SiH2CH3* + H*", "values": "as above"}, {"step": "SiH3CH3* → SiH3* + CH3*", "rev-vdW-DF2": [-0.6, 1.16, 1.1, 3.2, 4.7], "r²SCAN+rVV10": [-0.6, 1.26, 0.1, 2.3, 4.0], "optB88-vdW": [-0.57, 1.12, 1.5, 3.6, 5.0], "RPBE": [-0.27, 1.29, -0.2, 2.1, 3.8], "bonds_at_the_saddle": "C–Si 3.13 Å", "log10_prefactor": 13.4}, {"step": "SiH3CH3* → SiH3CH3(g)", "rev-vdW-DF2": [2.5, 2.5, -9.1, -4.6, -1.4], "r²SCAN+rVV10": [2.66, 2.66, -10.9, -6.0, -2.6], "optB88-vdW": [2.37, 2.37, -7.8, -3.5, -0.5], "RPBE": [1.66, 1.66, -0.2, 2.8, 4.9], "log10_prefactor": 17.4}], "CH3CH(CH3)O*": [{"step": "CH3CH(CH3)O* → CH3CHCH3* + O*", "rev-vdW-DF2": [-2.36, 0.7, 7.4, 8.6, 9.4], "r²SCAN+rVV10": [-2.42, 0.84, 6.0, 7.4, 8.4], "optB88-vdW": [-2.32, 0.67, 7.8, 8.9, 9.7], "RPBE": [-1.71, 0.61, 8.3, 9.4, 10.1], "bonds_at_the_saddle": "C–O 2.06 Å", "log10_prefactor": 14.7}, {"step": "CH3CH(CH3)O* → CH3CH(CH2)O* + H*", "note": "In DFT further bonds parted beyond its top.", "rev-vdW-DF2": [-0.63, 1.0, 3.1, 4.7, 5.8], "r²SCAN+rVV10": [-0.67, 1.06, 2.5, 4.2, 5.4], "optB88-vdW": [-0.56, 1.05, 2.6, 4.3, 5.5], "RPBE": [-0.36, 1.14, 1.7, 3.5, 4.8], "bonds_at_the_saddle": "C–H 1.68 Å", "log10_prefactor": 13.5}, {"step": "CH3CH(CH3)O* → CH3C(CH3)O* + H*", "rev-vdW-DF2": [-0.48, 1.05, 2.9, 4.5, 5.7], "r²SCAN+rVV10": [-0.49, 1.13, 1.9, 3.8, 5.1], "optB88-vdW": [-0.45, 1.12, 2.1, 3.9, 5.2], "RPBE": [-0.42, 1.12, 2.1, 3.9, 5.2], "bonds_at_the_saddle": "C–H 1.74 Å", "log10_prefactor": 13.7}]}, "the_precursor_alone": {"about": "One dose and purge of the precursor on the clean face at 400 °C, in rev-vdW-DF2's simulation.", "gases_given_off_less_taken_up_per_nm2": {"CH3CHCH2(g)": 4.2, "H2(g)": 4.0, "CH3C(CH3)O(g)": 3.3, "Ti(CH3CH(CH3)O)4(g)": -2.0, "CH3CH2CH3(g)": 0.059}, "left_on_each_nm2": {"Ti*": 1.9, "CHCC*": 0.47}, "one_of_its_routes": "Ti(CH3CH(CH3)O)4(g) → Ti* + 2 CH3C(CH3)O(g) + 2 CH3CHCH2(g) + 2 H2(g) + 2 O*", "steps": [{"step": "Ti(CH3CH(CH3)O)4(g) → Ti(CH3CH(CH3)O)4*", "values": "as above"}, {"step": "Ti(CH3CH(CH3)O)4* → Ti(CH3CH(CH3)O)3* + CH3CH(CH3)O*", "values": "as above"}, {"step": "Ti(CH3CH(CH3)O)3* → Ti(CH3CH(CH3)O)2* + CH3CH(CH3)O*", "values": "as above"}, {"step": "Ti(CH3CH(CH3)O)2* → Ti(CH3CH(CH3)O)(CH3C(CH3)O)* + H*", "values": "as above"}, {"step": "Ti(CH3CH(CH3)O)(CH3C(CH3)O)* → Ti(CH3CH(CH3)O)* + CH3C(CH3)O*", "values": "as above"}, {"step": "Ti(CH3CH(CH3)O)* → Ti(CH3C(CH3)O)* + H*", "values": "as above"}, {"step": "Ti(CH3C(CH3)O)* → Ti* + CH3C(CH3)O*", "values": "as above"}, {"step": "CH3CH(CH3)O* → CH3CHCH3* + O*", "times": "2", "values": "as above"}, {"step": "CH3C(CH3)O* → CH3C(CH3)O(g)", "times": "2", "values": "as above"}, {"step": "CH3CHCH3* → CH3CHCH2* + H*", "times": "2", "rev-vdW-DF2": [-0.8, 0.82, 5.5, 6.8, 7.7], "r²SCAN+rVV10": [-0.83, 0.87, 5.0, 6.4, 7.3], "optB88-vdW": [-0.83, 0.86, 5.1, 6.4, 7.4], "RPBE": [-0.82, 0.89, 4.7, 6.1, 7.1], "bonds_at_the_saddle": "C–H 1.73 Å", "log10_prefactor": 14.0}, {"step": "CH3CHCH2* → CH3CHCH2(g)", "times": "2", "rev-vdW-DF2": [1.87, 1.87, -2.1, 1.3, 3.7], "r²SCAN+rVV10": [2.01, 2.01, -3.6, 0.1, 2.6], "optB88-vdW": [1.81, 1.81, -1.5, 1.8, 4.1], "RPBE": [0.86, 0.86, 8.6, 10.1, 11.2], "log10_prefactor": 17.7}, {"step": "2 H* → H2*", "times": "2", "values": "as above"}, {"step": "H2* → H2(g)", "times": "2", "values": "as above"}]}, "by_thermodynamics": {"about": "Each reactant's most favourable overall reaction by itself or with the film, whatever its rate, among the calculated solids and this network's gases, by rev-vdW-DF2's free energy at 300 °C.", "Ti(CH3CH(CH3)O)4": {"reaction": "116/5 Ti5Si3(s) + Ti(CH3CH(CH3)O)4(g) → 87/5 Ti5Si4(s) + 14 TiH2(s) + 12 TiC(s) + 4 TiO(s)", "electronic energy, and free energy at 200, 300 and 400 °C with each gas at 1 bar, in eV": {"rev-vdW-DF2": [-30.49, -29.0, -28.2, -27.38], "r²SCAN+rVV10": [-31.52, -30.03, -29.23, -28.42], "optB88-vdW": [-32.21, -30.71, -29.92, -29.1], "RPBE": [-17.06, -15.57, -14.77, -13.95]}, "agreement": "The functionals agree on the sign at 300 °C, where they differ by up to 15.15 eV, or 59% of its mean size."}, "SiH3CH3": {"reaction": "21/5 Ti5Si3(s) + SiH3CH3(g) → 17/5 Ti5Si4(s) + 3 TiH2(s) + TiC(s)", "electronic energy, and free energy at 200, 300 and 400 °C with each gas at 1 bar, in eV": {"rev-vdW-DF2": [-4.46, -3.33, -3.07, -2.8], "r²SCAN+rVV10": [-4.53, -3.4, -3.13, -2.86], "optB88-vdW": [-4.53, -3.4, -3.14, -2.87], "RPBE": [-2.4, -1.27, -1.0, -0.74]}, "agreement": "The functionals agree on the sign at 300 °C, where they differ by up to 2.14 eV, or 83% of its mean size."}}, "decomposition_in_the_gas": {"method": "Single points in Gaussian bases in our DFT code, on PBE0-D3(BJ) structures, for the single steps that a search with the learned potential OrbMol-v2 found likeliest. Saddles have transition-state theory's rates, and bonds that break without one a ceiling, from rejoining at every collision. The rates are for 10 Pa of the vapour in 100 Pa of N2, and are forward ones alone, so less is lost where the products rejoin. Surfaces, chains and routes of several steps aren't counted, and can be far faster. Against 5 measured rates of silanes' and aluminium alkyls' eliminations at high pressure, the rates were off by a mean factor of 18.1 in ωB97M-V, 19.8 in PBE0-D3(BJ) and 86.0 in r²SCAN-D4. As free-energy barriers, in ωB97M-V, 8 differences between them of over 0.2 eV (0.68 on average) were 29% off, and 100% had the right sign. So ωB97M-V missed our pass mark (tenfold, with differences under 50% off and 85% right in sign). No transition metal's rate was checked, nor the slowing at low pressure. These rates aren't in the simulation.", "Ti(CH3CH(CH3)O)4": {"fastest_at_400_°C": "Ti(CH3CH(CH3)O)4 → TiH(CH3CH(CH3)O)3 + CH3C(CH3)O", "log10 of the calculated channels' forward rate per second at 200, 300 and 400 °C": {"ωB97M-V": [-7.2, -3.5, -0.9], "PBE0-D3(BJ)": [-8.4, -4.5, -1.8], "r²SCAN-D4": [-7.6, -3.8, -1.2], "ωB97M(2)": [-7.8, -4.0, -1.3]}}, "SiH3CH3": {"fastest_at_400_°C": "SiH3CH3 → SiHCH3 + H2", "doubts": ["This molecule is one of the check's. At 915 °C and high pressure, ωB97M-V's rate for single molecules is 1.8 times too slow."], "log10 of the calculated channels' forward rate per second at 200, 300 and 400 °C": {"ωB97M-V": [-14.1, -9.2, -5.7], "PBE0-D3(BJ)": [-12.9, -8.2, -4.9], "r²SCAN-D4": [-12.6, -7.9, -4.7], "ωB97M(2)": [-15.1, -10.0, -6.4], "CCSD(T)": [-14.6, -9.5, -6.0]}}}}, "simulated_growth": {"about": "Simulated every 25 °C. Growth is the metal's atoms a nm² in the last cycle, and counts from 0.15. It's unlimited, as in chemical vapour deposition, if it's over 30 or if a dose of the precursor by itself still deposits over a quarter as much after 200 to 1,900 s of it, on the shared steps, which lack any traps or routes that this cycle's add. That deposit may then still be changing, by tenfold or more. What one reactant deposits otherwise is named at about that share, and etching is a net loss of the metal. Such rates assume an endless supply of gas. Self-limited growth needn't be saturated, since the cycle may clear the residues that stop a reactant by itself. A window is where growth is self-limited, the metal's share of the deposit is within 9 at.% of the film's, the precursor doesn't go on depositing with its residues, and no foreign solid is named. One is named only if it's favoured at the end of every dose (in unlimited growth, of the precursor's), among the elements and the incomplete set of compounds, nearly all binary, that were calculated. The face also has to hold over one atom a nm² of each of its foreign elements, even if only in whole ligands, so a solid may be favoured within a window too. Of several, the one that gains most for each of its atoms is named, though another may be more stable. All four functionals put every checked deposition from a halide, a carbonyl or RuO4 too far uphill, by about half of its enthalpy's mean size, so a lack of growth, or etching, may be false even where they agree.", "doubt": "The precursor's carbon has no sink in the model's main runs, so any that stays shuts the face, and limits the growth by assumption. A lack of deposition by the precursor alone, or a window's upper end, is therefore no sign that it's stable. In the other limit, if its carbon can also become graphite with no barrier, which may be too easy, the precursor alone still stops up to 650 °C in rev-vdW-DF2. Other residues, or fragments that don't reach bare C, can still shut the face, so that is no sign of stability either. Near or below the simulated amounts of C*, DFT's layers rebuild the face or react, so their saturation is unsure, and a real face may go on reacting.", "rev-vdW-DF2": {"°C": [100, 150, 200, 250, 300, 350, 400], "Ti in a cycle": [0, 0, 0, 0, 0, 0, 0], "Si in a cycle": [0, 0, 0.015, 0, 0, 0], "Ti from the precursor alone, with no sink for its carbon": [0, 0, 0, 0, 0, 0, 0], "Ti from the precursor alone, if its residues can form solids, and its carbon graphite, with no barrier": [0, 0, 0.013, 0, 0.016, 0.025, 0.014], "still_changing_in_the_last_cycle": "200 to 225 °C", "C left in broken ligands by its first dose": [6.3, 4.3, 1.5, 1.4, 1.4, 1.4]}, "r²SCAN+rVV10": {"outcomes": {"50 to 100 °C": "no growth of Ti5Si3, with solid Ti2O3 favoured", "125 to 225 °C": "no growth of Ti5Si3, with solid TiO favoured", "250 °C": "no growth of Ti5Si3, with solid SiO2 favoured", "300 °C": "no growth of Ti5Si3, with solid SiO2 favoured", "325 to 650 °C": "no growth of Ti5Si3, with solid SiC favoured"}, "°C": [100, 150, 200, 250, 300, 350, 400], "Ti in a cycle": [0, 0, 0, 0, 0, 0, 0], "Si in a cycle": [0, 0, 0, 0, 0, 0], "Ti from the precursor alone, with no sink for its carbon": [0, 0, 0, 0, 0, 0, 0], "Ti from the precursor alone, if its residues can form solids, and its carbon graphite, with no barrier": [0, 0, 0, 0.027, 0.0097, 0.022, 0.029], "still_changing_in_the_last_cycle": "250 to 275 °C", "C left in broken ligands by its first dose": [5.6, 1.5, 1.4, 1.4]}, "optB88-vdW": {"outcomes": {"50 to 200 °C": "no growth of Ti5Si3, with solid TiO favoured", "225 to 650 °C": "no growth of Ti5Si3, with solid SiC favoured"}, "°C": [100, 150, 200, 250, 300, 350, 400], "Ti in a cycle": [0, 0, 0, 0, 0, 0, 0], "Si in a cycle": [0, 0, 0.018, 0.038, 0, 0, 0], "Ti from the precursor alone, with no sink for its carbon": [0, 0, 0, 0, 0, 0, 0], "Ti from the precursor alone, if its residues can form solids, and its carbon graphite, with no barrier": [0, 0, 0.025, 0, 0.023, 0.015, 0.023], "still_changing_in_the_last_cycle": "200 and 250 to 275 °C", "C left in broken ligands by its first dose": [5.5, 4.5, 3.8, 1.3, 1.4, 1.4, 1.3], "at_400_°C_where_the_cycles_give_no_growth": {"left_on_each_nm2": {"O*": 5.4, "C*": 3.1}}}, "RPBE": {"outcomes": {"50 to 250 °C": "no growth of Ti5Si3", "275 to 650 °C": "no growth of Ti5Si3, with solid SiC favoured"}, "°C": [100, 150, 200, 250, 300, 350, 400], "Ti in a cycle": [0, 0, 0, 0, 0, 0, 0], "Si in a cycle": [0, 0, 0.0058, 0, 0, 0], "Ti from the precursor alone, with no sink for its carbon": [0, 0, 0, 0, 0, 0, 0], "Ti from the precursor alone, if its residues can form solids, and its carbon graphite, with no barrier": [0, 0, 0, 0, 0, 0, 0], "still_changing_in_the_last_cycle": "250 °C", "C left in broken ligands by its first dose": [0.27, 0, 0, 0, 0, 0, 0], "at_400_°C_where_the_cycles_give_no_growth": {"left_on_each_nm2": {"H*": 1.7}}}, "rev-vdW-DF2, if every adsorbate crowds every other": {"50 °C": "no growth of Ti5Si3, with solid TiH2 favoured", "75 to 350 °C": "no growth of Ti5Si3, with solid TiO favoured", "375 °C": "no growth of Ti5Si3", "400 °C": "no growth of Ti5Si3, with solid SiC favoured", "425 to 650 °C": "no growth of Ti5Si3, with solid SiO2 favoured"}}, "one_simulated_cycle": {"about": "Cycle 100 of rev-vdW-DF2's simulation at 400 °C, on each nm². Only the largest amounts are given.", "doses": [{"dose": "Ti(CH3CH(CH3)O)4", "gases_given_off_less_taken_up": {}, "left_after_its_purge": {"Si*": 17, "O*": 4.7, "C*": 4.6, "H*": 2.1, "CHCC*": 0.47, "C2*": 0.29}, "change_in_solids": {}}, {"dose": "SiH3CH3", "gases_given_off_less_taken_up": {}, "left_after_its_purge": {"Si*": 17, "O*": 4.7, "C*": 4.6, "H*": 2.1, "CHCC*": 0.47, "C2*": 0.29}, "change_in_solids": {}}]}, "simulated_window_up_to_400_°C": {"rev-vdW-DF2": "none", "r²SCAN+rVV10": "none", "optB88-vdW": "none", "RPBE": "none", "agreement": "No functional has one.", "rev-vdW-DF2, if every adsorbate crowds every other": "none"}}